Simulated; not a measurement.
{"formula": "Cu2WO4", "space_group": "P-1", "property": "point defect", "of": {"defect": "Fe on Cu's site", "site": ["Cu", "2i", 0.2193, 0.7041, 0.4013]}, "method": {"name": "HSE06 supercell at one k-point, with the atoms held where r²SCAN left them after a search in PBEsol, and corrected for its size", "program": "VASP 6.6.1, with our DFT code for the band gap and the permittivities, and pydefect 0.10.1 for the correction", "known_error": "Twelve levels of V to Ni in five semiconductors, none an oxide or halide, lay 0.2 eV too near the valence band on average and up to 0.75."}, "notes": ["Where Fe has a partly filled d or f shell, its levels are less sure, since its structures and spins are r²SCAN's, and a hybrid too can misplace such a shell.", "Only the nearest neighbours are listed, so longer bonds may be left out.", "The remaining notes are on the crystal's structure and ground state.", "r²SCAN binds monovalent Cu in oxides too weakly against divalent Cu and the metal, by about 0.1 eV for each Cu atom in our test against measurement. So it makes Cu₂O unstable against CuO and Cu, though the real one is stable.", "r²SCAN puts Cu's and Ag's filled d levels too high, so such a compound's gap is typically 0.8 to 1.5 eV too narrow, and can close."], "caution": "Some of these results are doubtful; see the notes after them.", "values": {"host_band_gap_eV": 2.34, "stable_charges": [1, 0], "transition_levels": [{"charges": "+1/0", "above_valence_band_eV": 1.54, "below_conduction_band_eV": 0.8}]}, "structure": {"cell": {"a": 5.861, "b": 7.89, "c": 8.142, "alpha": 110.19, "beta": 95.1, "gamma": 93}, "sites": [["Cu", "1a", 0, 0, 0], ["Cu", "1b", 0, 0, 0.5], ["Cu", "2i", 0.1283, 0.3617, 0.0481], ["Cu", "2i", 0.143, 0.2423, 0.3368], ["Cu", "2i", 0.2193, 0.7041, 0.4013], ["W", "2i", 0.3475, 0.638, 0.7747], ["W", "2i", 0.4913, 0.072, 0.8201], ["O", "2i", 0.1341, 0.6645, 0.6025], ["O", "2i", 0.1389, 0.5415, 0.8754], ["O", "2i", 0.2493, 0.0652, 0.6696], ["O", "2i", 0.2801, 0.8215, 0.2472], ["O", "2i", 0.2921, 0.9226, 0.9488], ["O", "2i", 0.4196, 0.2871, 0.0086], ["O", "2i", 0.4342, 0.1735, 0.2867], ["O", "2i", 0.489, 0.4536, 0.658]], "relaxed_in": "r²SCAN", "starting_structure": "a calculated one from the Materials Project"}, "ground_state": {"method": "r²SCAN", "program": "our DFT code", "energy_above_hull_meV_per_atom": 54, "magnetic_order": "none"}, "notes_on_the_results": {"notes": ["Charges from +3 to −1 were calculated, in a supercell of 84 atoms whose images lie 10.1 Å apart. There, at one mean-value k-point, away from Γ, VASP relaxed 27 defect structures with PBEsol, and then, with r²SCAN, the best at each charge that the defect held. A relaxation stops, often at its first step in the second functional, once it is predicted to gain under 4 meV more in the first or 8 meV in the second, and that gain is counted. One that runs out of steps may have up to 50 meV left. The size correction (after Kumagai and Oba) uses a static permittivity of 10.8 to 12.5 by axis. Of three sites it is on the one that is lowest at a charge of +1, by 0.35 and 1.10 eV in PBEsol. Its other charges were started only there, and on another site its levels may differ. Of the five sites that Cu has, only three were calculated.", "VASP then ran HSE06 on four of the defect's structures and on the perfect cell, with the atoms held. Those are the states that were stable in r²SCAN or might become so, and the hybrid hasn't tested any other charge. The valence-band top is the perfect cell's highest level, moved by r²SCAN's step from its k-point to the true top, and the gap of 2.3 eV is HSE06's by our DFT code. These values leave out spin–orbit coupling, which narrows the ground state's gap by 0.05 eV.", "As the Fermi level rises through the gap, the defect's charge goes from +1 to 0. (+1/0) lies 1.54 eV above the valence-band top and 0.80 eV below the conduction-band bottom. No negative state was found to be stable in the gap (though the crossing (0/−1) lies only 0.30 eV inside the conduction band).", "Counting from the valence-band top, the study from r²SCAN's energies, in the same gap, has (+1/0) at 1.55 eV; (0/−1) at 2.30 eV.", "At a charge of +1, with four unpaired electrons and 94% of the atoms' spin on one Fe, it has 4 O at 1.92 to 2.08 Å, where Cu had 3 O at 1.85 to 2.16 Å, and lies 0.6 Å off the site. At a charge of 0, with three unpaired electrons and 76% of the atoms' spin on one Fe, it has 4 O at 1.94 to 2.02 Å, where Cu had 3 O at 1.85 to 2.16 Å, and lies 0.6 Å off the site.", "At a charge of −1, HSE06 leaves a force of 1.5 eV/Å, net of any in the perfect cell, on an atom of a localised state that misses being stable by 0.30 eV, so that state might gain up to some tenths of an eV by relaxing.", "The remaining notes are on the crystal's structure and ground state.", "Learned potentials relaxed some other structures of this formula and put them higher, and DFT didn't calculate them, so one may still be lower."]}, "run_times": {"this_property": ["Our DFT code, r²SCAN single point (28 atoms, 36 k-points): 11 s on 16 vCPUs (AMD EPYC).", "Our DFT code, HSE06 single point with band energies (28 atoms, 48 k-points, bands at 4 k-points): 4.4 min on 32 vCPUs (AMD EPYC).", "Our DFT code, r²SCAN single point with band energies (28 atoms, 60 k-points, bands at 4 k-points): 11 s on 16 vCPUs (AMD EPYC).", "Our DFT code, r²SCAN DFPT Γ-point phonons, permittivity and Born charges with their ground state (28 atoms, 72 k-points, further k-points of its own for the field's response): 3.0 min on 16 vCPUs (AMD EPYC).", "pydefect, finite-size charge corrections, 30 runs: 2 to 3 s each on 4 vCPUs, summing to 72 s.", "Its runs, timed or not, include those on the perfect crystal, and the semilocal search for the defect's structures."]}}